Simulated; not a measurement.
{"property": "capture of carriers at a defect's level", "host": "4H-SiC", "formula": "SiC", "space_group": "P6_3mc", "defect": "Al on a site of Si next to Be on a site of Si", "symbol": "Al_Si–Be_Si", "level": "(-2/-3)", "lies_on": "the hexagonal site of Si and the quasi-cubic site of Si", "series": ["Capture at the levels of Al_Si–Be_Si in 4H-SiC", "Capture at the (-2/-3) level of Al_Si in 4H-SiC, alone and with a neighbouring defect", "Capture at the (-2/-3) level of Be_Si in 4H-SiC, alone and with a neighbouring defect"], "method": "Every value is calculated by DFT, and not measured, in our plane-wave PAW DFT code. Each is under its method's name: the screened hybrid HSE06; DD-r²SCAN, which is r²SCAN with a share of 1/ε∞ = 0.151 of unscreened exact exchange; the middle-range hybrid HISS; or plain r²SCAN, whose gap is too narrow. The cell has 160 sites, on r²SCAN's lattice, with a shifted 2×2×2 k-mesh and smooth cutoffs centred on 390 eV (HSE06, DD-r²SCAN, HISS and r²SCAN). Each charge's start came from a search of many sites, shapes and spins in r²SCAN and HSE06, on an earlier build. HSE06 relaxed those starts. To find two states that a downhill path joins, one charge's structure is then given the other charge and relaxed. Each method relaxed both states at those spins, and followed each along the line through the minima, with closed shells kept unpolarised. Lower electronic states were searched for at both minima's structures, and not at the other points. The points take a looser SCF tolerance than the default, which moved a test's energy by under 0.2 meV. Where the carrier leaves its orbital on the defect, the difference of the two curves is extended as a straight line. Levels have Kumagai and Oba's correction (Phys. Rev. B 89, 195205), and count from that method's own band edges. The ions beyond the cell are added, as a second vibration that a point charge displaces, to the relaxation energies, Huang–Rhys factors, light, barriers and cross-sections. Cross-sections follow Alkauskas, Yan and Van de Walle (Phys. Rev. B 90, 075202), on each method's anharmonic curves. All take HSE06's electron–phonon coupling with the bands within 26 meV of the edge, uncorrected for the cell's charge, and a point charge's Sommerfeld factor at HSE06's harmonic mean mass. That analysis is by our own code. There is no spin–orbit coupling, dispersion term, vibrational entropy or narrowing of the gap by vibrations.", "lab_check": {"result": "This kind missed most of the marks that were set before it was compared with measurements. Only its levels passed. The figures are HSE06's, mostly for Si, Ge and GaN, and no gate oxide or silicon nitride was checked.", "levels": "Passed in HSE06 and DD-r²SCAN, and missed in the other two. 55 of 57 were found, and missed by 0.13 eV on average (10% of the gap), and by up to 0.67. DD-r²SCAN's missed by 0.13, HISS's by 0.18 and r²SCAN's by 0.28. Differences within a host missed by 0.14 eV, which is 90% of their mean size, though those over 0.2 eV had the right sign in 93% of pairs. The only three in oxides (Ga₂O₃ and ZnO) were all about 0.4 eV too shallow (34 to 71% of their depth). HSE06's gaps of GaN and AlN are 8% too narrow, and the other hybrids' 5 to 16% too wide. Oxides' gaps may be further off.", "relaxation_energies": "Missed. 20 were too large by 0.17 eV on average (53% of the measured mean), as an offset and not a factor, and the other hybrids' were larger still. In GaN about 0.07 eV of that comes from how the measured ones are defined. Changes within a host were good to 28%, and those over 0.1 eV had the right sign in 96% of pairs. Ten phonon energies were 37% too low, largely as they leave out the ions beyond the cell.", "light": "Missed. All 16 energies were too low, by 0.45 eV on average (17%; DD-r²SCAN's missed by 12% and HISS's by 11%) and by up to 1.3 in ZnO, though changes over 0.2 eV within a host all had the right sign. Ten widths in GaN were within 11% on average, but their order was unreliable.", "cross_sections": "Missed badly. 30 of 44 got a value. The 16 that release under three times their relaxation energy were off by a median factor of 10, and by up to 10⁵. The other 14 were off by a median factor of about 6,000, and by up to 10¹⁰ or more, nearly all too low, as were all 7 at attractive centres.", "barriers": "Missed. The cross-sections' own had a value for only 11, which missed by 0.02 eV on average, or as much as their size. Of the 16 classical barriers on the curves, 8 were under 0.1 eV, and the rest were 0.12 to 2.3 eV. So a high barrier or a small cross-section here doesn't show that the real capture is slow."}, "known_error": "A random sample, of 69 levels of 25 defects, was repeated in HSE06 in a cell about twice as large, at one k-point. In gaps over 2 eV the levels moved by 0.3% of the gap on average, the relaxation energies by 1.5% of their mean and the barriers by 5% of theirs. In narrower gaps those were 1.3%, 7% and 27%, the last mostly in a few cases. Cross-sections typically moved under twofold, but at worst by over 10⁵ (in Ge). By the later, fuller set of those repeats, about one in nine distances between the minima, and one in seven Huang–Rhys factors, moved by 10% or more. Searching 26 crossings in all coordinates changed their barriers by about 20% of their mean, and lowered 5 by over 0.1 eV. In a small cell, VASP's HSE06 repeated 172 sums of the two relaxation energies to 0.3% of their mean in the wider gaps, and to 0.5% in the narrower. In one more it ended in another electronic state, and was 55% higher. A barrier that rests on an extended curve is rough. Searching 61 defects again, with three times the random moves, found a lower state at 7 of their 183 stable charges (4%).", "definitions": "Q is the mass-weighted distance along the straight line from the higher charge's minimum (x = 0) to the lower's (x = 1). A charge's relaxation energy is its energy at the other's structure above its own minimum. Its phonon energy is from the cell's curvature along Q about that minimum, and its Huang–Rhys factor counts the phonons in its relaxation. A barrier on the curves is the least classical energy at which the two states meet, with the carrier at its band's edge. Tunnelling or a crossing off the line can make a real activation energy far lower, and a repulsive centre's field adds to it. Marcus's is (released − λ)²/4λ, for the mean relaxation energy λ, where the two are within twofold. A capture is inverted if it releases more than the final charge's relaxation energy. Light's energies are vertical ones, between the level and that band's edge. They're given where they lie in the gap and both charges keep the carrier on the defect, and don't show that it glows. A width is at half height, for a Gaussian. It takes one vibration along the line for all those in the cell, and so is narrower than they would give wherever soft and stiff ones both take part. A cross-section is for direct capture by many phonons alone, into one final structure, and is the coefficient over √(3kT/m), with the density-of-states mass. It leaves out capture through excited or hydrogen-like states, other vibrations, Auger capture and light, so a real one can be far larger. The carrier is taken to be in its band, though many oxides trap holes by themselves. A host's atom between the sites, with an empty site beside it, has sometimes just swung aside by about 1 Å, with its bonds whole. A small v is a vacancy.", "notes_with_values_in_HSE06_unless_they_name_another_method": ["Some of these results are doubtful; see the notes after them."], "band_gap_eV": {"HSE06": 3.14, "DD-r²SCAN": 3.5, "HISS": 3.68, "r²SCAN": 2.61}, "level_above_valence_band_eV": {"HSE06": 1.69, "DD-r²SCAN": 1.87, "HISS": 2.05, "r²SCAN": 1.36}, "distance_between_the_minima_u½Å": {"HSE06": 1.06, "DD-r²SCAN": 1.12, "HISS": 1.23, "r²SCAN": 0.98}, "longest_move_of_an_atom_Å": {"HSE06": 0.21, "DD-r²SCAN": 0.22, "HISS": 0.25, "r²SCAN": 0.19}, "part_of_each_relaxation_energy_from_ions_beyond_the_cell_eV": 0.09, "states": [{"charge": -2, "net_spin_μB": 1, "structure_in_HSE06": "One Al lies on a 4-fold site of Si, with 4 C at 1.96 to 2.00 Å. One Be lies on a 4-fold site of Si, with 4 C at 1.83 to 2.19 Å. Those two atoms are 3.21 Å apart.", "relaxation_energy_eV": {"HSE06": 0.47, "DD-r²SCAN": 0.51, "HISS": 0.66, "r²SCAN": 0.35}, "phonon_energy_meV": {"HSE06": 55, "DD-r²SCAN": 55, "HISS": 57, "r²SCAN": 53}, "Huang_Rhys_factor": {"HSE06": 7.6, "DD-r²SCAN": 8.4, "HISS": 11.0, "r²SCAN": 5.7}}, {"charge": -3, "net_spin_μB": 0, "structure_in_HSE06": "One Al lies on a 4-fold site of Si, with 4 C at 1.94 to 2.01 Å. One Be lies on a 4-fold site of Si, with 4 C at 1.85 to 1.92 Å. Those two atoms are 3.03 Å apart.", "relaxation_energy_eV": {"HSE06": 0.69, "DD-r²SCAN": 0.75, "HISS": 0.87, "r²SCAN": 0.6}, "phonon_energy_meV": {"HSE06": 75, "DD-r²SCAN": 75, "HISS": 76, "r²SCAN": 74}, "Huang_Rhys_factor": {"HSE06": 8.7, "DD-r²SCAN": 9.5, "HISS": 11.0, "r²SCAN": 7.6}}], "electron_capture": {"reaction": "Al_Si–Be_Si(-2) + e⁻ → Al_Si–Be_Si(-3)", "centre": "repulsive", "energy_released_eV": {"HSE06": 1.45, "DD-r²SCAN": 1.63, "HISS": 1.63, "r²SCAN": 1.24}, "Marcus's_barrier_eV": {"HSE06": 0.33, "DD-r²SCAN": 0.4, "HISS": 0.24, "r²SCAN": 0.31}, "emitted_light_eV": {"HSE06": 0.76, "DD-r²SCAN": 0.88, "HISS": 0.76, "r²SCAN": 0.65}, "its_width_at_0_K_eV": {"HSE06": 0.53, "DD-r²SCAN": 0.54, "HISS": 0.56, "r²SCAN": 0.51}, "absorbed_light_that_frees_the_carrier_eV": {"HSE06": 1.92, "DD-r²SCAN": 2.14, "HISS": 2.28, "r²SCAN": 1.59}, "direct_multiphonon_cross_section_at_300_K_cm²": {"HSE06": 4.1e-21, "DD-r²SCAN": 1.8e-21, "HISS": 5.3e-21, "r²SCAN": 8.3e-21}, "its_range_among_the_hybrids_in_decades": 0.5, "in_HSE06": {"coupling_eV_per_u½Å": 0.044, "coupling_taken_at": "Al_Si–Be_Si(-2)", "Sommerfeld_factor_at_300_K": 0.00034, "coefficient_at_300_K_cm³_per_s": 8.1e-14, "cross_section_cm²": {"150 K": 2.1e-22, "450 K": 2.3e-20}, "its_activation_energy_near_300_K_eV": 0.11}}, "hole_capture": {"reaction": "Al_Si–Be_Si(-3) + h⁺ → Al_Si–Be_Si(-2)", "centre": "attractive", "energy_released_eV": {"HSE06": 1.69, "DD-r²SCAN": 1.87, "HISS": 2.05, "r²SCAN": 1.36}, "barrier_rests_on_an_extended_curve_in": "HSE06, DD-r²SCAN, HISS and r²SCAN", "barrier_on_the_curves_eV": {"HSE06": "0.9 to 2.2, by where the extension begins", "DD-r²SCAN": "1.1 to over 2.5, by where the extension begins", "HISS": "1.0 to 2.1, by where the extension begins", "r²SCAN": "1.0 to 1.8, by where the extension begins"}, "Marcus's_barrier_eV": {"HSE06": 0.53, "DD-r²SCAN": 0.61, "HISS": 0.55, "r²SCAN": 0.42}, "emitted_light_eV": {"HSE06": 1.22, "DD-r²SCAN": 1.36, "HISS": 1.4, "r²SCAN": 1.01}, "its_width_at_0_K_eV": {"r²SCAN": 0.29}, "absorbed_light_that_frees_the_carrier_eV": {"HSE06": 2.38, "DD-r²SCAN": 2.62, "HISS": 2.92, "r²SCAN": 1.96}, "no_cross_section": "The curves give none."}, "agreement_between_methods": {"the_level_lies": {"in the gap's upper half": "HSE06, DD-r²SCAN, HISS and r²SCAN"}, "the_electron's_capture_is": {"inverted": "HSE06, DD-r²SCAN, HISS and r²SCAN"}, "the_hole's_capture_is": {"inverted": "HSE06, DD-r²SCAN, HISS and r²SCAN"}, "range_of_λ_among_the_hybrids_as_percent_of_its_mean": 28}, "atoms_in_HSE06": {"orbital_that_takes_the_carrier": "By Löwdin's projections at x = 0.5 and one k-point, which can make like atoms differ, it has 50% on C4 (mostly p), 8% on C3 (mostly p) and 6% on C7 (mostly p), and 4% on the half of the atoms that is furthest from the defect.", "bonds_and_near_distances_that_change_most_Å_from_-2_to_-3": ["C4–Be1 2.188 → 1.852", "C2–Be1 1.830 → 1.915", "C1–Be1 1.830 → 1.912", "C3–Be1 1.858 → 1.916", "C4–Si2 1.825 → 1.799", "Si1–C4 1.825 → 1.799"], "columns": "atom | place at x = 0, in Å from the defect's middle | move to x = 1, in Å | moments at x = 0 and 1, in μB | Bader charges likewise", "nearest_atoms": ["Al1 | -0.83 0.48 -1.29 | -0.03 0.01 0.06 | 0.03 0.00 | 2.38 2.37", "Be1 | 0.83 -0.48 1.29 | -0.18 0.10 -0.03 | 0.06 0.00 | 1.65 1.65", "C1 | 0.66 -2.17 0.60 | 0.00 -0.01 0.00 | 0.02 0.00 | -2.88 -2.87", "C2 | 2.21 0.51 0.60 | 0.01 0.00 0.00 | 0.02 0.00 | -2.88 -2.87", "C3 | 0.66 -0.38 3.13 | 0.01 -0.01 0.04 | 0.05 0.00 | -2.85 -2.88", "C4 | -0.99 0.57 0.67 | 0.11 -0.06 0.04 | 0.47 0.00 | -2.39 -2.92", "C5 | -0.87 -1.37 -1.94 | 0.00 0.01 0.00 | 0.00 0.00 | -2.92 -2.91", "C6 | 0.76 1.44 -1.94 | -0.01 0.00 0.00 | 0.00 0.00 | -2.92 -2.91", "C7 | -2.48 1.43 -1.93 | -0.01 0.01 -0.01 | 0.04 0.00 | -2.88 -2.91", "Si1 | -0.86 2.29 1.27 | 0.00 -0.07 -0.03 | 0.04 0.00 | 2.86 2.85", "Si2 | -2.42 -0.40 1.27 | 0.05 0.04 -0.03 | 0.04 0.00 | 2.86 2.85"]}, "curves_in_HSE06": {"columns": "x | Q in u½Å | the cell's energy in eV above its own minimum, of Al_Si–Be_Si(-2) | of Al_Si–Be_Si(-3). Brackets mark a point that the curve leaves out, as one charge's electrons are changing their state there or before it, and a dash one that wasn't obtained.", "points": ["-2.50 | -2.65 | 2.598 | (5.293)", "-1.84 | -1.95 | 1.401 | 3.726", "-1.21 | -1.28 | 0.602 | 2.424", "-0.59 | -0.62 | 0.141 | 1.365", "0.00 | 0.00 | 0.000 | 0.600", "0.25 | 0.27 | 0.026 | 0.355", "0.50 | 0.53 | 0.102 | 0.167", "0.75 | 0.80 | 0.225 | 0.044", "1.00 | 1.06 | (0.377) | 0.000", "1.45 | 1.55 | (0.634) | 0.178", "1.81 | 1.93 | – | 0.649", "2.14 | 2.27 | – | 1.456", "2.44 | 2.59 | – | 2.668"]}, "host_crystal": {"primitive_cell_Å": ["3.0779 0.0000 0.0000", "-1.5390 2.6655 0.0000", "0.0000 0.0000 10.0772"], "supercell_matrix": [[0, 4, 0], [2, -1, -1], [-5, -2, 0]], "nearest_image_Å": 12.3, "means_over_directions_in_r²SCAN": {"optical_permittivity": 6.64, "static_permittivity": 10.0, "mean_longitudinal_optical_phonon_meV": 121}, "masses_of_one_band_and_valley_in_HSE06": {"electron": {"density_of_states": 0.35, "harmonic_mean": 0.34}, "hole": {"density_of_states": 1.6, "harmonic_mean": 0.68}}}, "notes_on_the_results": {"notes_with_values_in_HSE06_unless_they_name_another_method": ["In the search for starts this pair at -2 and -3 lay above its separated parts at every Fermi level, so there it isn't bound, and would last only while they can't move.", "In HSE06, DD-r²SCAN and HISS the range of the hole's barrier includes an extension from a point at which two orbitals seem to mix, which tends to be too high.", "In HSE06 and HISS the curves leave out one or more points at or between the minima, from where the energy or slope breaks from their trend, so barriers beyond that are less sure.", "In DD-r²SCAN the carrier changes its orbital on the defect between the minima. The curves keep to one orbital, so barriers beyond that change are less sure."]}, "run_times": ["HSE06 relaxation and search for lower electronic states in our DFT code, 3 runs (160 atoms): 20 to 25 s each on one H100.", "HSE06 in our DFT code: both charges' relaxations, the points of both curves, and the searches for lower electronic states (160 atoms): 168 s on one H100.", "HSE06 relaxation of the perfect supercell, and band edges in the primitive cell, in our DFT code (160 atoms): 12 s on one H200.", "HSE06 electron–phonon couplings with the band edges in our DFT code (160 atoms): 91 s on one H100.", "DD-r²SCAN in our DFT code: both charges' relaxations, the points of both curves, and the searches for lower electronic states (160 atoms): 181 s on one H100.", "DD-r²SCAN relaxation of the perfect supercell, and band edges in the primitive cell, in our DFT code (160 atoms): 15 s on one H100.", "HISS in our DFT code: both charges' relaxations, the points of both curves, and the searches for lower electronic states (160 atoms): 199 s on one H100.", "HISS relaxation of the perfect supercell, and band edges in the primitive cell, in our DFT code (160 atoms): 33 s on one H200.", "r²SCAN in our DFT code: both charges' relaxations, the points of both curves, and the searches for lower electronic states (160 atoms): 842 s on 32 vCPUs (AMD EPYC 9755).", "r²SCAN relaxation of the perfect supercell, and band edges in the primitive cell, in our DFT code (160 atoms): 17 s on 32 vCPUs (AMD EPYC)."]}